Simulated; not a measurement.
{"property": "hyperfine couplings of a paramagnetic defect, as ESR and ENDOR would see them", "host": "4H-SiC", "formula": "SiC", "defect": "Mg on a site of Si next to Sc on a site of Si", "symbol": "Mg_Si–Sc_Si", "charge": 1, "spin_S": "2", "lies_on": "the hexagonal site of Si and the quasi-cubic site of Si", "method": "Every coupling is calculated by DFT, and not measured, in the plane-wave PAW program VASP 6.6.1 (a patched build), with the tensors as in Szász, Hornos, Marsman and Gali (Phys. Rev. B 88, 075202). Each is under its method's name: the screened hybrid HSE06; DD-PBE0, an unscreened hybrid with a share of 1/ε∞ = 0.151 of exact exchange (with ε∞ from r²SCAN in our DFT code); the meta-GGA r²SCAN; or the GGA PBEsol. With less exact exchange a trapped carrier tends to spread further. The cell has 160 sites, on r²SCAN's lattice from our DFT code, with the Γ point alone, a cutoff of 405 eV and the PAW files C, Mg_pv, Sc_sv and Si_GW. The starting structure and the spin came from an earlier search over sites, shapes and spins, in r²SCAN and HSE06 in our DFT code. HSE06 relaxed it at that spin, aiming at forces under 0.05 eV/Å. Each method was then made self-consistent at that one structure and spin, from HSE06's orbitals. To show the one k-point's error, which is probably smaller in the hybrids, PBEsol was also run on a 2×2×2 Monkhorst–Pack mesh. The contact term includes VASP's perturbative term for the core's polarisation at C and Sc, which VASP finds with a GGA's potential in every method. It leaves out the frozen core's polarisation at Mg and Si. The calculation is scalar-relativistic, with no spin–orbit coupling, and so has no g shift and no orbital term. It has no vibrations either. Nuclear spins, moments and abundances are from EasySpin's table, after Stone (IAEA INDC(NDS)-0658 and 0650).", "lab_check": "For nuclei other than transition-metal guests' own, the method passed its check against 73 measured couplings of 45 centres: HSE06's median error in a coupling's size was 7%, with 65 within 30%. DD-PBE0's was 7%, r²SCAN's 10% and PBEsol's 19%. HSE06's median error in 16 measured quadrupole couplings' sizes was 8%, and 58 of 71 centres had the point group of their source's model. Signs weren't checked, and many of the measured values were read from abstracts or from others' tables. Another 8 measured centres have no finished calculation.", "known_error": "In tests in HSE06 on a few centres, the largest coupling of the atom with the most spin changed by up to 7% in a cell twice as large (5 centres, in SiC, AlN, Si₃N₄ and HfO₂), by up to 3% with a higher cutoff and finer grids (9 centres), and by under 1% when relaxed further (10). In the first two of those tests, weaker couplings changed by up to 11% and 6%. All of those were at the Γ point. For five more centres in smaller cells of InGaZnO₄, In₂O₃ and ZnO, three of them at a mean-value point, the higher cutoff and finer grids changed none by over 4%. In narrower gaps the spin reaches further, and the errors are larger: for Se⁺ in Si, in PBEsol, 512 sites on a mesh changed the nearest Si's coupling by about 20%, and a weaker one by over a factor of two. Each PAW file was tested on a few small radicals or free ions, against all-electron X2C in PySCF in the same functional, with the coupling's operator by our own code. Each isotope below has VASP's error in a for the worst test with s-like spin, and for the worst with pure p or d spin, whose a comes from polarisation alone, where there was such a test. Those errors are percentages of the all-electron HSE06 value, and a positive one lies on the side away from zero. With p or d spin, much of r²SCAN's and PBEsol's difference from HSE06 in a is this error in the core's treatment, so b and the atoms' spins compare the functionals more fairly. The field gradients weren't tested in that way. Quadrupole couplings of B, Zn, Ga, Ge and In may be somewhat off. Searching 61 defects again, with three times the random moves, found a lower state at 7 of their 183 stable charges (4%).", "definitions": "Couplings are for H = S·A·I, with the state's whole spin S, and include the sign of the isotope's magnetic moment. The isotropic part a is the contact term. The axial part b is half of the dipolar principal value of largest size, so an axial tensor has a + 2b along its axis and a − b across it. At g = 2, 28.0 MHz splits a line by 1 mT. Vzz is the electric field gradient's principal value of largest size, and η is |Vxx − Vyy|/|Vzz|. In the methods other than HSE06, b and Vzz are from the principal values whose axes lie nearest to HSE06's. An atom's spin is the net spin, in electrons, of all the space that is nearer to it than to any other atom, so a vacancy's is shared among its neighbours. The parts by angular momentum are those within its PAW sphere, which misses much of a diffuse orbital and can take in some of a neighbour's. Places are in Å from the defect's middle. They and the axes are in the Cartesian frame of the primitive cell below. A small v is a vacancy.", "notes": ["Another state, with Sz = 1, was relaxed too, and in HSE06 lies 0.04 eV below this one, which is too close to tell which is the ground state. That one has opposed spins, and so is a mixture of spin states, whose own energies usually lie further apart.", "In PBEsol a level is partly filled, or a filled one lies above an empty one, so there the state isn't a gapped ground state at this spin."], "structure_in_HSE06": {"in_words": "One Mg lies on a 4-fold site of Si, with 4 C at 2.09 to 2.15 Å. One Sc lies on a 4-fold site of Si, with 5 C at 2.09 to 2.87 Å. Those two atoms are 3.24 Å apart.", "atoms_as_element_x_y_z_spin": ["Mg 0.80 0.46 1.33 0.16", "Sc -0.80 -0.46 -1.33 0.13", "C -0.74 1.57 -1.82 0.02", "C 0.98 -1.42 -1.82 0.02", "C -0.96 -0.55 0.82 0.56", "C 2.55 -0.55 0.67 0.49", "C 0.80 2.48 0.67 0.49", "C 0.79 0.45 3.47 0.43", "C -2.62 -1.51 -1.86 0.59"]}, "spin_on_all_atoms_by_element": {"HSE06": {"C": 3.6, "Mg": 0.16, "Sc": 0.13, "Si": 0.11}, "DD-PBE0": {"C": 3.56, "Mg": 0.15, "Sc": 0.13, "Si": 0.16}, "r²SCAN": {"C": 3.62, "Mg": 0.15, "Sc": 0.14, "Si": 0.1}, "PBEsol": {"C": 3.47, "Mg": 0.13, "Sc": 0.14, "Si": 0.27}, "PBEsol on the mesh": {"C": 3.44, "Mg": 0.14, "Sc": 0.14, "Si": 0.27}}, "isotopes": {"⁴⁵Sc": {"I": "7/2", "γ/2π_MHz/T": 10.359, "Q_barn": -0.22, "natural_abundance_percent": 100.0, "tests_on_radicals": {"with pure d spin": {"all_electron_a_in_HSE06_MHz": -230, "VASP's_error_percent": {"HSE06": 3, "r²SCAN": -24, "PBEsol": 4}}, "with s-like spin": {"all_electron_a_in_HSE06_MHz": 1569, "VASP's_error_percent": {"HSE06": -4, "r²SCAN": 1, "PBEsol": -4}}, "VASP's_error_in_b_in_HSE06_percent": 13}}, "²⁵Mg": {"I": "5/2", "γ/2π_MHz/T": -2.608, "Q_barn": 0.199, "natural_abundance_percent": 10.0, "tests_on_radicals": {"with s-like spin": {"all_electron_a_in_HSE06_MHz": -177, "VASP's_error_percent": {"HSE06": 0, "r²SCAN": -6, "PBEsol": 0}}, "VASP's_error_in_b_in_HSE06_percent": 1}}, "¹³C": {"I": "1/2", "γ/2π_MHz/T": 10.708, "natural_abundance_percent": 1.07, "tests_on_radicals": {"with s-like spin": {"all_electron_a_in_HSE06_MHz": 288, "VASP's_error_percent": {"HSE06": 1, "r²SCAN": 9, "PBEsol": 5}}, "with pure p spin": {"all_electron_a_in_HSE06_MHz": 83.2, "VASP's_error_percent": {"HSE06": 5, "r²SCAN": 40, "PBEsol": 19}}, "VASP's_error_in_b_in_HSE06_percent": 3}}, "²⁹Si": {"I": "1/2", "γ/2π_MHz/T": -8.465, "natural_abundance_percent": 4.6832, "tests_on_radicals": {"with s-like spin": {"all_electron_a_in_HSE06_MHz": -416, "VASP's_error_percent": {"HSE06": 1, "r²SCAN": -5, "PBEsol": 2}}, "with pure p spin": {"all_electron_a_in_HSE06_MHz": -145, "VASP's_error_percent": {"HSE06": 3, "r²SCAN": -15, "PBEsol": 8}}, "VASP's_error_in_b_in_HSE06_percent": -1}}}, "about_the_shells": "No symmetry was imposed on the runs. The approximate point group has those of the crystal's operations that keep the nearby atoms within 0.07 Å (0.2 Å in a flexible network, if its bonds match), and the main spins and their couplings within 15%, in HSE06 or on a mesh if one was run. Spins and tensors are averaged over it, since the supercell and its k-point often have less symmetry than the defect. Where they split like nuclei by more than that, the group found is too low. A shell is the nuclei of one element that lie about as far from the defect's middle and whose principal values match within about 5% of the largest, by symmetry or by chance. Its values are their mean, and its place, neighbours and axis are those of one of them. Only the defect's own atoms, those with the most spin and the most strongly coupled are given, and none that lies nearly as close to the defect's image in the next cell. The values are for one frozen structure, whose spin can be gathered on fewer atoms than ESR finds. A real centre that hops or tunnels between like distortions shows their average, and one on another of the host's sites may differ.", "approximate_point_group": "Cs", "shells": [{"nucleus": "⁴⁵Sc", "count": 1, "role": "the defect's own", "place_Å": "-0.80 -0.46 -1.33", "from_the_nearest_atom_with_the_most_spin_Å": 2.16, "neighbours": "5 C at 2.09 to 2.87 Å", "spin_on_each_atom": {"HSE06": 0.133, "DD-PBE0": 0.134, "r²SCAN": 0.137, "PBEsol": 0.136, "PBEsol on the mesh": 0.138}, "spin_in_its_sphere_in_HSE06": {"s": 0.008, "p": 0.038, "d": 0.121}, "isotropic_a_MHz": {"HSE06": 25.0, "DD-PBE0": 17.6, "r²SCAN": 27.0, "PBEsol": 4.59, "PBEsol on the mesh": 1.35}, "core's_part_of_a_in_HSE06_MHz": -4.51, "axial_b_MHz": {"HSE06": 7.77, "DD-PBE0": 7.6, "r²SCAN": 7.55, "PBEsol": 6.88, "PBEsol on the mesh": 6.7}, "principal_values_in_HSE06_MHz": [40.5, 19.2, 15.2], "axis_of_b_in_HSE06": "0.87 0.50 0.05", "quadrupole_coupling_eQVzz/h_MHz": {"HSE06": 17.6, "DD-PBE0": 17.3, "r²SCAN": 16.8, "PBEsol": 16.2, "PBEsol on the mesh": 15.1}, "η_in_HSE06": 0.93}, {"nucleus": "²⁵Mg", "count": 1, "role": "the defect's own", "place_Å": "0.80 0.46 1.33", "from_the_nearest_atom_with_the_most_spin_Å": 5.08, "neighbours": "4 C at 2.09 to 2.15 Å", "spin_on_each_atom": {"HSE06": 0.156, "DD-PBE0": 0.151, "r²SCAN": 0.147, "PBEsol": 0.131, "PBEsol on the mesh": 0.144}, "spin_in_its_sphere_in_HSE06": {"s": -0.012, "p": 0.059, "d": 0.021}, "isotropic_a_MHz": {"HSE06": 7.6, "DD-PBE0": 5.8, "r²SCAN": 4.21, "PBEsol": 2.09, "PBEsol on the mesh": 1.99}, "axial_b_MHz": {"HSE06": 0.28, "DD-PBE0": 0.26, "r²SCAN": 0.29, "PBEsol": 0.24, "PBEsol on the mesh": 0.22}, "principal_values_in_HSE06_MHz": [8.15, 7.51, 7.14], "axis_of_b_in_HSE06": "0.19 0.11 0.97", "quadrupole_coupling_eQVzz/h_MHz": {"HSE06": -1.31, "DD-PBE0": -0.91, "r²SCAN": -0.91, "PBEsol": 0.12, "PBEsol on the mesh": -0.89}, "η_in_HSE06": 0.5}, {"nucleus": "¹³C", "count": 1, "role": "the one with the most spin in HSE06", "place_Å": "-2.62 -1.51 -1.86", "neighbours": "3 Si at 1.86 to 1.88 Å and 1 Sc at 2.16 Å", "spin_on_each_atom": {"HSE06": 0.586, "DD-PBE0": 0.539, "r²SCAN": 0.552, "PBEsol": 0.413, "PBEsol on the mesh": 0.383}, "spin_in_its_sphere_in_HSE06": {"s": 0.019, "p": 0.312}, "isotropic_a_MHz": {"HSE06": 15.2, "DD-PBE0": 13.1, "r²SCAN": 24.5, "PBEsol": 9.46, "PBEsol on the mesh": 8.32}, "core's_part_of_a_in_HSE06_MHz": -15.9, "axial_b_MHz": {"HSE06": 13.9, "DD-PBE0": 12.9, "r²SCAN": 13.6, "PBEsol": 9.69, "PBEsol on the mesh": 9.02}, "principal_values_in_HSE06_MHz": [43.0, 1.48, 1.24], "axis_of_b_in_HSE06": "0.82 0.47 0.31"}, {"nucleus": "¹³C", "count": 2, "place_Å": "2.55 -0.55 0.67", "from_the_nearest_atom_with_the_most_spin_Å": 5.84, "neighbours": "3 Si at 1.85 to 1.87 Å and 1 Mg at 2.12 Å", "spin_on_each_atom": {"HSE06": 0.49, "DD-PBE0": 0.459, "r²SCAN": 0.458, "PBEsol": 0.379, "PBEsol on the mesh": 0.39}, "spin_in_its_sphere_in_HSE06": {"s": 0.015, "p": 0.269}, "isotropic_a_MHz": {"HSE06": 10.1, "DD-PBE0": 8.35, "r²SCAN": 17.2, "PBEsol": 6.22, "PBEsol on the mesh": 6.5}, "core's_part_of_a_in_HSE06_MHz": -13.8, "axial_b_MHz": {"HSE06": 11.4, "DD-PBE0": 10.7, "r²SCAN": 10.9, "PBEsol": 8.3, "PBEsol on the mesh": 8.83}, "principal_values_in_HSE06_MHz": [33.0, -1.66, -0.99], "axis_of_b_in_HSE06": "0.81 -0.50 -0.30"}, {"nucleus": "¹³C", "count": 1, "place_Å": "-0.96 -0.55 0.82", "from_the_nearest_atom_with_the_most_spin_Å": 3.3, "neighbours": "2 Si at 1.82 Å, 1 Mg at 2.09 Å and 1 Sc at 2.16 Å", "spin_on_each_atom": {"HSE06": 0.562, "DD-PBE0": 0.535, "r²SCAN": 0.549, "PBEsol": 0.453, "PBEsol on the mesh": 0.462}, "spin_in_its_sphere_in_HSE06": {"s": 0.015, "p": 0.294}, "isotropic_a_MHz": {"HSE06": 8.08, "DD-PBE0": 6.85, "r²SCAN": 18.2, "PBEsol": 5.91, "PBEsol on the mesh": 6.3}, "core's_part_of_a_in_HSE06_MHz": -15.0, "axial_b_MHz": {"HSE06": 12.2, "DD-PBE0": 11.4, "r²SCAN": 12.1, "PBEsol": 8.63, "PBEsol on the mesh": 8.95}, "principal_values_in_HSE06_MHz": [32.4, -4.98, -3.17], "axis_of_b_in_HSE06": "0.73 0.42 0.54"}, {"nucleus": "¹³C", "count": 1, "place_Å": "0.79 0.45 3.47", "from_the_nearest_atom_with_the_most_spin_Å": 6.63, "neighbours": "3 Si at 1.85 to 1.86 Å and 1 Mg at 2.15 Å", "spin_on_each_atom": {"HSE06": 0.427, "DD-PBE0": 0.399, "r²SCAN": 0.384, "PBEsol": 0.324, "PBEsol on the mesh": 0.356}, "spin_in_its_sphere_in_HSE06": {"s": 0.014, "p": 0.233}, "isotropic_a_MHz": {"HSE06": 10.9, "DD-PBE0": 8.99, "r²SCAN": 15.3, "PBEsol": 6.5, "PBEsol on the mesh": 7.43}, "core's_part_of_a_in_HSE06_MHz": -11.9, "axial_b_MHz": {"HSE06": 9.75, "DD-PBE0": 9.02, "r²SCAN": 8.82, "PBEsol": 6.77, "PBEsol on the mesh": 7.53}, "principal_values_in_HSE06_MHz": [30.4, 1.37, 0.96], "axis_of_b_in_HSE06": "-0.01 -0.01 1.00"}, {"nucleus": "²⁹Si", "count": 2, "place_Å": "2.34 -2.24 1.40", "from_the_nearest_atom_with_the_most_spin_Å": 5.98, "neighbours": "4 C at 1.86 to 1.89 Å", "spin_on_each_atom": {"HSE06": 0.003, "DD-PBE0": 0.006, "r²SCAN": 0.002, "PBEsol": 0.011, "PBEsol on the mesh": 0.012}, "spin_in_its_sphere_in_HSE06": {"s": -0.003, "p": -0.003, "d": 0.01}, "isotropic_a_MHz": {"HSE06": 7.94, "DD-PBE0": 7.05, "r²SCAN": 7.11, "PBEsol": 5.03, "PBEsol on the mesh": 3.7}, "axial_b_MHz": {"HSE06": -0.46, "DD-PBE0": -0.49, "r²SCAN": -0.49, "PBEsol": -0.48, "PBEsol on the mesh": -0.33}, "principal_values_in_HSE06_MHz": [8.57, 8.24, 7.02], "axis_of_b_in_HSE06": "-0.41 0.90 -0.15"}, {"nucleus": "¹³C", "count": 2, "place_Å": "-5.41 -1.32 -1.76", "from_the_nearest_atom_with_the_most_spin_Å": 2.8, "neighbours": "4 Si at 1.87 to 1.90 Å", "spin_on_each_atom": {"HSE06": 0.068, "DD-PBE0": 0.07, "r²SCAN": 0.069, "PBEsol": 0.07, "PBEsol on the mesh": 0.06}, "spin_in_its_sphere_in_HSE06": {"s": 0.004, "p": 0.04}, "isotropic_a_MHz": {"HSE06": 4.4, "DD-PBE0": 3.83, "r²SCAN": 5.13, "PBEsol": 2.77, "PBEsol on the mesh": 2.29}, "core's_part_of_a_in_HSE06_MHz": -2.0, "axial_b_MHz": {"HSE06": 1.82, "DD-PBE0": 1.85, "r²SCAN": 1.85, "PBEsol": 1.71, "PBEsol on the mesh": 1.48}, "principal_values_in_HSE06_MHz": [8.05, 2.66, 2.5], "axis_of_b_in_HSE06": "0.98 0.16 0.06"}], "zero_field_splitting": {"about": "It's for H = D(Sz² − S(S+1)/3) + E(Sx² − Sy²), and has only the electrons' magnetic dipole interaction, in one spin-polarised determinant. That leaves out spin–orbit coupling, which matters beside heavier atoms, or where two spins share one atom or a diatomic. It isn't corrected for spin contamination, which can change it by tens of per cent. A D or an E under about 150 MHz can be wholly the supercell's, and where E is near D/3, D's sign means little. Unless symmetry makes it zero, a small E beside a large D is rough, and is given only as a bound. It missed its check against 8 measured centres in diamond, SiC and h-BN: HSE06's median error in D's size was 42%, with 6 too large, and PBEsol's was 23%.", "D_MHz": {"HSE06": -402, "DD-PBE0": -353, "r²SCAN": -397, "PBEsol": -248}, "size_of_E_MHz": {"HSE06": 73, "DD-PBE0": 77, "r²SCAN": 84, "PBEsol": 78}, "axis_in_HSE06": "0.67 0.39 0.63"}, "agreement_between_methods": {"about": "Each is against HSE06. The overlap is 1 − Σ|s − s′|/Σ(|s| + |s′|) over all atoms, and is 1 where their spins are the same. The counts and the mean are over the shells above that have a principal value of 5 MHz or more in HSE06, and the mean is of the changes' sizes, in the principal value whose axis lies nearest to that of HSE06's largest.", "DD-PBE0": {"overlap_of_the_atoms'_spins": 0.96, "shells_with_the_same_sign_of_a": "8 of 8", "same_strongest_shell": true, "mean_change_in_the_largest_principal_value_percent": 12}, "r²SCAN": {"overlap_of_the_atoms'_spins": 0.95, "shells_with_the_same_sign_of_a": "8 of 8", "same_strongest_shell": true, "mean_change_in_the_largest_principal_value_percent": 18}, "PBEsol": {"overlap_of_the_atoms'_spins": 0.84, "shells_with_the_same_sign_of_a": "8 of 8", "same_strongest_shell": true, "mean_change_in_the_largest_principal_value_percent": 39}}, "host_crystal": {"space_group": "P6_3mc", "primitive_cell_Å": ["3.0779 0.0000 0.0000", "-1.5390 2.6655 0.0000", "0.0000 0.0000 10.0772"], "supercell_matrix": [[0, 4, 0], [2, -1, -1], [-5, -2, 0]], "nearest_image_Å": 12.3}, "run_times": ["a rough start in PBEsol or PBEsol+U, an HSE06 relaxation, and the couplings in HSE06 and then in the three other methods, and in PBEsol on a mesh, in VASP (160 atoms): 3,525 s on 16 vCPUs (Intel Xeon).", "a rough start in PBEsol or PBEsol+U and an HSE06 relaxation of the other state, in VASP (160 atoms): 2,616 s on 16 vCPUs (AMD EPYC)."]}